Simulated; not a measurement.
{"formula": "Na2HfSi2O7", "space_group": "P-1", "property": "effective masses", "method": {"name": "r²SCAN without spin–orbit coupling or phonons, as the bare bands' conductivity masses, averaged over each edge's carriers at 300 K", "program": "The DFT code and BoltzTraP2 26.3.1", "known_error": "We have no test on bands as narrow as its holes', whose masses depend strongly on the functional, and whose real carriers often hop as small polarons, while in our tests the electrons' masses of 12 semiconductors were 8% off HSE06's."}, "notes": ["A carrier's mass is the harmonic mean over directions.", "The distance to the next band is the least at one k-point, among the states within 0.1 eV of the edge.", "The remaining notes are on the crystal's structure and ground state.", "The gap in r²SCAN is typically 20 to 30% too narrow, by our tests."], "structure": {"cell": {"a": 5.43, "b": 6.558, "c": 8.839, "alpha": 70.98, "beta": 87.72, "gamma": 86.04}, "sites": [["Na", "2i", 0.2399, 0.3875, 0.1057], ["Na", "2i", 0.2604, 0.1539, 0.5072], ["Hf", "2i", 0.2783, 0.7925, 0.2725], ["Si", "2i", 0.1867, 0.5606, 0.6643], ["Si", "2i", 0.2737, 0.8516, 0.8549], ["O", "2i", 0.0363, 0.0092, 0.7863], ["O", "2i", 0.0978, 0.5062, 0.326], ["O", "2i", 0.2196, 0.6139, 0.8348], ["O", "2i", 0.2167, 0.7804, 0.5138], ["O", "2i", 0.3218, 0.7849, 0.0438], ["O", "2i", 0.3879, 0.3713, 0.6627], ["O", "2i", 0.4738, 0.0701, 0.2463]], "relaxed_in": "r²SCAN", "starting_structure": "a calculated one from the Materials Cloud three-dimensional crystals database, as copied in the data set Massive Atomic Diversity"}, "values": {"electron_mass_mₑ": 0.51, "electron_masses_by_direction_mₑ": {"at 13° from [111]": 0.48, "at 18° from [1−11]": 0.51, "at 21° from [10−1]": 0.55}, "electron_density_of_states_mass_mₑ": 0.51, "effective_density_of_conduction_states_at_300_K_per_cm3": 9e+18, "conduction_bottom_at": "Γ", "distance_to_the_next_conduction_band_eV": 0.92, "hole_mass_mₑ": 3.6, "hole_masses_by_direction_mₑ": {"at 20° from the normal to the ab plane": 2.3, "at 10° from a": 3.1, "at 18° from b": 15}, "hole_density_of_states_mass_mₑ": 4.3, "effective_density_of_valence_states_at_300_K_per_cm3": 2.2e+20, "valence_top_at": "Γ", "distance_to_the_next_valence_band_eV": 0.07}, "ground_state": {"method": "r²SCAN", "program": "dft", "energy_above_hull_meV_per_atom": 0, "magnetic_order": "none"}, "run_times": {"this_property": ["r²SCAN single point with band energies, 5 runs (24 atoms, 45 k-points): from 15 s (bands at 100 k-points) to 27 s (bands at 320 k-points) on 16 vCPUs (AMD EPYC), summing to 1.8 min.", "BoltzTraP2, band interpolation and Boltzmann transport (24 atoms, 6 bands, 631 irreducible k-points): 8 s on 4 vCPUs (AMD EPYC).", "Together these used 29 vCPU-minutes."]}}